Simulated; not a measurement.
{"material": "Fm-3m CaF₂(111) on monolayer GaSe", "what": "A dielectric film's permittivity, and the inverse capacitance of its ideal interface, calculated in r²SCAN+rVV10", "check_against_measurements": "The interface capacitance from this method failed its check against measurements, so it is only an ideal, abrupt interface's and shouldn't be taken for a real device's. On six measured capacitors it did worse than guessing, being about 60 m²/F too low for two of amorphous Al₂O₃, for which sapphire stood in, and from 7 too low to 9 too high for the others. The permittivities were far better than guessing, but also missed the bars that were set beforehand: the static one through a few crystals with soft modes, and the electronic one narrowly.", "cell": {"method": "Both lattices are from r²SCAN+rVV10 in VASP, and the channel is strained to fit the film. This is the pair's smallest fit, whose faces needn't be those that would grow. The learned potential PET-MAD, with D3's dispersion, relaxed 32 placings and chose the endings and how the two lie, on a thicker channel that was then cut to one layer. r²SCAN+rVV10 in our DFT code then relaxed the stack to 0.01 eV/Å, within any symmetry that it nearly had, and with the channel's furthest plane of atoms held where that potential left it. The DFT runs have no spin. It wasn't searched for unstable modes, and nothing tests whether the two would react.", "film": {"bulk_lattice_lengths_A": [5.427, 5.427, 5.427], "atoms": 21, "thickness_between_outer_atoms_A": 20.3, "plane_at_the_interface_before_relaxing": "1 F"}, "channel": {"bulk_lattice_lengths_A": [3.76, 3.76, 16.028], "atoms": 4, "thickness_between_outer_atoms_A": 4.7, "plane_at_the_interface_before_relaxing": "1 Se", "strain_in_the_plane": "+2.1% and +2.1%"}, "shortest_distance_across": "3.33 Å, from the channel's Se to the film's Ca"}, "warnings": ["The film meets the channel with a bare cut of its crystal, whose atoms lack neighbours. A real, passivated face may lie further off, and each Å of vacuum adds 11.3 m²/F."], "definitions": "The permittivity is along the film's normal. For a film of thickness t, 1/C per area is t/(ε ε₀) plus this one interface's inverse capacitance, and a capacitor's other interface adds its own. t counts from where the film would begin if all its atoms had the density of its middle, and each Å by which that plane is moved into the film adds 11.29/ε m²/F. A negative value only means that the film acts thinner than t. The added oxide thickness is the same quantity in Å of SiO₂. The channel's quantum capacitance is left out, and is a further term in series, which can be far larger. Here t counts from 1.76 Å above the channel's highest atom. Our DFT code's own output counts t from the input's dielectric_boundary, midway between the two sides, so it prints another value.", "with_relaxed_ions": {"method": "r²SCAN+rVV10, on 8×8 k-points with 0.026 eV of Fermi–Dirac smearing. A charged sheet over the film draws in 3×10¹² electrons per cm², and the values come from a straight line through the potential's change in the film. The ions relax in its field, at 0 K, with the film free along its normal and in shear but clamped in its plane. Constant forces cancel those that the first relaxation left.", "program": "Our DFT code (PAW, 500 eV)", "known_error": "The permittivity was a median of 4% from measurements at room temperature, on 39 crystals, but four of the five measured above 30 came out 18 to 110% too high. The inverse capacitance failed its check, and in trials on about 40 stacks a thicker film, a tighter relaxation or an electrode's finer k-mesh moved it by up to 0.8 m²/F, but for one that then fell into another structure.", "errors_from_the_lines_bend_and_any_leak_alone": {"permittivity": 0.01, "inverse_capacitance_m2_per_F": 0.04}, "static_permittivity": 6.91, "inverse_interface_capacitance_m2_per_F": 5.2, "added_oxide_thickness_A": 1.8}, "with_frozen_ions": {"method": "r²SCAN+rVV10, on 8×8 k-points with 0.026 eV of Fermi–Dirac smearing. A charged sheet over the film draws in 3×10¹² electrons per cm², and the values come from a straight line through the potential's change in the film. The ions are frozen.", "program": "Our DFT code (PAW, 500 eV)", "known_error": "The permittivity was 5% too high on average, against 36 measured crystals. This inverse capacitance wasn't compared with measurements. A k-mesh twice as fine moved it by up to 0.3 m²/F on ten electrodes. VASP repeated it within 0.5 on five of the six stacks that had a value in both codes.", "errors_from_the_lines_bend_and_any_leak_alone": {"permittivity": 0.0004, "inverse_capacitance_m2_per_F": 0.01}, "electronic_permittivity": 2.21, "inverse_interface_capacitance_m2_per_F": 7.6, "added_oxide_thickness_A": 2.6}, "bulk_crystal": {"method": "The dielectric response of the film's bulk crystal in r²SCAN+rVV10, along the film's normal, at 0 K and in a fixed cell", "program": "our DFT code", "known_error": "Against measurements, the electronic value was 5% too high on average (41 crystals). The static one was a median of 5% off (43), but up to 60% too high where a mode is soft, and over three times too high in rutile.", "pressure_at_this_lattice_GPa": -0.5, "static_permittivity": 7.05, "electronic_permittivity": 2.2}, "structure": {"about": "As relaxed above. The first 21 atoms are the film's.", "cell_in_the_plane_A": [[3.837, 0.0], [-1.919, 3.323]], "symbols": "F Ca F F Ca F F Ca F F Ca F F Ca F F Ca F F Ca F Se Ga Ga Se", "positions_A": "0.00 2.22 33.51; -1.92 3.33 32.71; 1.92 1.11 31.93; -1.92 3.33 30.38; 1.92 1.11 29.60; 0.00 2.22 28.82; 1.92 1.11 27.25; 0.00 2.22 26.47; 0.00 0.00 25.70; 0.00 2.22 24.13; 0.00 0.00 23.35; 1.92 1.11 22.57; 0.00 0.00 21.01; 1.92 1.11 20.23; 0.00 2.22 19.45; 1.92 1.11 17.89; 0.00 2.22 17.11; 0.00 0.00 16.32; 0.00 2.22 14.78; 0.00 0.00 13.99; 1.92 1.11 13.20; 0.00 0.00 6.00; 0.00 2.22 7.12; 0.00 2.22 9.56; 0.00 0.00 10.66"}, "run_times": ["structure search with the learned potential PET-MAD and D3 (29 atoms): 100 s on 16 vCPUs (Intel Xeon).", "r²SCAN+rVV10 relaxation of the stack in our DFT code (25 atoms): 22 s on 16 vCPUs (AMD EPYC).", "r²SCAN+rVV10 gating of the stack with frozen ions in our DFT code (25 atoms): 44 s on 16 vCPUs (AMD EPYC).", "r²SCAN+rVV10 gating of the stack with relaxed ions in our DFT code (25 atoms): 95 s on 16 vCPUs (AMD EPYC).", "r²SCAN+rVV10 dielectric response of the bulk crystal in our DFT code (3 atoms): 15 s on 16 vCPUs (AMD EPYC)."]}